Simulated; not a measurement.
{"formula": "LaGeSbO6", "space_group": "P312", "property": "orbital make-up of the electronic states", "method": {"name": "r²SCAN, with Löwdin's projections of the states", "program": "our DFT code", "known_error": "In our tests on 61 crystals, our DFT code and VASP agreed within 0.05 eV on a centre and 1 point on a share nine times in ten, but another choice of orbitals often changes a share by 10 to 60% of itself, and typically moves a centre by 0.1 eV, or by 0.3 for an early metal's d and 0.7 for a metal's p."}, "notes": ["Our DFT code projects the states on free atoms' orbitals, made orthogonal by Löwdin's method, and our own script averages over energy, so counts and shares are approximate.", "A shell's centre is the mean energy of the middle 80% of its filled states, over all its element's atoms, and its marks are the means around their 10% and 90% points. Its count includes its share of the bonds, so a formally empty shell has one too.", "What a shell has below the lowest energy that is counted, as in the 2s bands of N, O and F, is left out, so its count can be short.", "Energies are from the valence-band top, and states are counted down to −12 eV, or −17 for Ge 4s and Sb 5s. A shell may have gaps between its marks, so its centre is a mean and needn't be a level. Weight in a distant band can pull a mark far out, and the centre too.", "The shares of the highest filled and the lowest empty state are means over any states that are degenerate with them. Those within 0.3 eV can differ, since a flatter band nearby can outweigh that state.", "The d shell of La is wide enough to take in part of the neighbours' states, so its weight in the filled states can be too high.", "The f shell of La is empty in the free atom, so its count is mixed in from other states, and its weight in the filled states depends much on the projection.", "r²SCAN puts the empty f levels of La too low, so their share of the lowest empty states can be too high.", "These states are calculated without spin–orbit coupling, which would split Sb 5p.", "The remaining notes are on the crystal's structure and ground state.", "The gap in r²SCAN is typically 20 to 30% too narrow, by our tests."], "caution": "Some of these results are doubtful; see the notes after them.", "values": {"filled_shells": {"La 5d": {"electrons_per_atom": 1.0, "centre_eV": -2.34, "lower_mark_eV": -4.9, "upper_mark_eV": -0.7}, "La 4f": {"electrons_per_atom": 0.2, "centre_eV": -1.24, "lower_mark_eV": -4.2, "upper_mark_eV": -0.3}, "Ge 4s": {"electrons_per_atom": 0.6, "centre_eV": -6.84, "lower_mark_eV": -8.3, "upper_mark_eV": -5.7}, "Ge 4p": {"electrons_per_atom": 0.9, "centre_eV": -3.86, "lower_mark_eV": -4.9, "upper_mark_eV": -2.3}, "Sb 5s": {"electrons_per_atom": 0.7, "centre_eV": -7.3, "lower_mark_eV": -8.4, "upper_mark_eV": -5.8}, "Sb 5p": {"electrons_per_atom": 1.1, "centre_eV": -3.97, "lower_mark_eV": -4.9, "upper_mark_eV": -2.2}, "O 2p": {"electrons_per_atom": 4.9, "centre_eV": -1.87, "lower_mark_eV": -5.1, "upper_mark_eV": -0.3}}, "shares_within_0.3_eV_of_the_valence_band_top_percent": {"O 2p": 96, "La 5d": 1, "La 4f": 1, "the rest": 2}, "shares_within_0.3_eV_of_the_conduction_band_bottom_percent": {"O 2p": 22, "Sb 5s": 21, "Ge 4s": 7, "La 4f": 3, "La 5d": 1, "the rest": 46}, "shares_of_the_highest_filled_state_percent": {"O 2p": 97, "the rest": 2}, "shares_of_the_lowest_empty_state_percent": {"Sb 5s": 20, "O 2p": 19, "Ge 4s": 7, "La 5d": 1, "La 4f": 1, "the rest": 52}}, "structure": {"cell": {"a": 5.127, "c": 5.246}, "sites": [["La", "1a", 0, 0, 0], ["Ge", "1d", "1/3", "2/3", 0.5], ["Sb", "1f", "2/3", "1/3", 0.5], ["O", "6l", 0.0116, 0.3803, 0.2933]], "relaxed_in": "r²SCAN", "starting_structure": "a calculated one, made by putting other elements into a structure from the Materials Project or the Crystallography Open Database and relaxing it with the learned potential PET-OMat"}, "ground_state": {"method": "r²SCAN", "program": "our DFT code", "energy_above_hull_meV_per_atom": 0, "magnetic_order": "none"}, "notes_on_the_results": {"notes": ["The rest of the states lies in shells that aren't named, such as most elements' outer s, or in no orbital, as between the atoms. At the conduction-band bottom it is so large that the named shells are a poor description. Most metals' empty p shells aren't projected on, so their neighbours' counts and shares take in part of that weight."]}, "run_times": {"this_property": ["Our DFT code, r²SCAN single point with density of states (9 atoms, 180 k-points, 1,859-point k-mesh for the density of states): 19 s on 16 vCPUs (AMD EPYC)."]}}